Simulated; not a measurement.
{"formula": "LaCr2Si2C", "space_group": "P4/mmm", "property": "surface energy and work function", "of": {"face": "(0 0 1)", "termination": "half a plane of La, with Si at 1.27 Å beneath it as cut"}, "method": {"name": "r²SCAN on a slab", "program": "dft", "known_error": "In our r²SCAN tests on four faces of Fe and Ni, work functions were 0.25 to 1.0 eV too low, and Fe's mean surface energy matched measurement; other magnets' are untested."}, "notes": ["The slab was started in the crystal's magnetic order, and no other was tried at the face.", "The surface stress is rough: in our test on one face of a metal, it went from 0.8 to 1.9 N/m with the mesh and the thickness.", "The moments are sizes, for each element's outermost atoms, however deep those lie. Each is within a sphere whose radius is about 0.4 of its atom's shortest bond, so a change in that bond at the face changes the value by that alone.", "The cut leaves half of one plane on each side, and a face that ends in a whole plane can have very different values.", "The slab is bare and stoichiometric. A learned potential (PET-OMat) chose its cut and starting positions, from which r²SCAN relaxed it. A reconstruction may have been missed, and no other thickness was tried.", "The remaining notes are on the crystal's structure and ground state.", "r²SCAN puts the magnetic metals Cr, Fe and Co too low in energy beside many of their compounds, so one that has been made can seem unstable, most of all where that element is among its competing phases.", "r²SCAN can give a metal moments that are too large, or that the real one lacks, and can choose the wrong order."], "values": {"surface_energy_J_per_m2": 1.48, "work_function_eV": 2.16, "tensile_surface_stress_averaged_over_directions_N_per_m": 1.8, "outer_atoms_move_out_from_slab_middle_A": {"La": -0.21}, "moment_within_spheres_of_topmost_atoms_μB": {"Cr": 1.62}, "their_moment_within_spheres_in_the_crystal_μB": {"Cr": 1.54}}, "structure": {"cell": {"a": 4.017, "c": 5.572}, "sites": [["La", "1a", 0, 0, 0], ["Cr", "2e", 0, 0.5, 0.5], ["Si", "2h", 0.5, 0.5, 0.2287], ["C", "1b", 0, 0, 0.5]], "relaxed_in": "r²SCAN", "starting_structure": "a calculated one from the Materials Project", "slab": {"atoms": 24, "thickness_A": 11.1, "surface_cell": {"a": 4.02, "b": 8.03, "gamma": 90.0}}}, "ground_state": {"method": "r²SCAN", "program": "dft", "energy_above_hull_meV_per_atom": 26, "magnetic_order": "antiferromagnetic"}, "notes_on_the_results": {"notes": ["The cut breaks 24.8 La–Cr (3.43 Å), 24.8 La–Si (3.11 Å), 6.2 La–C (2.79 Å), 6.2 La–La (4.02 Å) and 6.2 Si–Si (2.55 Å) bonds per nm², for the two new faces together.", "Another cut of this face gives 1.53 J/m², as the mean of its two sides."]}, "run_times": {"this_property": ["The learned potential PET-OMat, first guess at the structure, which DFT may not use (12 atoms): 8 s on 4 vCPUs (AMD EPYC).", "The learned potential PET-OMat, screening and relaxations of candidate slabs, 3 runs (at most 96 atoms): from 41 s (1 face) to 3.6 min (12 faces) on 16 vCPUs (AMD EPYC), summing to 5.0 min.", "r²SCAN relaxation in a fixed cell, 6 runs (spin-polarised, cell with vacuum): from 21 s (12 atoms, 81 k-points, 4 steps) to 3.6 min (48 atoms, 27 k-points, 5 steps) on 16 vCPUs, summing to 9.2 min.", "r²SCAN single point, 10 runs (spin-polarised): from 19 s (12 atoms, 196 k-points, cell with vacuum) to 3.4 min (48 atoms, 56 k-points, cell with vacuum) on 16 vCPUs (AMD EPYC), summing to 13 min.", "Together these used 7.2 vCPU-hours.", "These runs were for 6 cuts of its faces together."]}}